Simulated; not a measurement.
{"material": "amorphous Fe₇₄P₁₆Ti₁₀", "nominal_atomic_percent": {"Fe": 74.0, "P": 16.0, "Ti": 10.0}, "how_its_cells_were_made": "The learned potential PET-OMat-S 1.0 cooled 4 melts of about 100 atoms (starting temperature 1600 to 1800 K) at 18 to 20 K/ps, with its pressure corrected to DFT's, to 45% of their starting temperature, and then to 300 K in a few ps. VASP, in r²SCAN at one k-point, with collinear spin from a ferromagnetic start, then relaxed each glass's atoms and volume at 0 K. So fast a quench leaves more disorder than a real glass has, and the composition may really crystallise or unmix.", "cell": "Number 1 of 4. One cell's values scatter about the glass's.", "atoms_in_the_cell": {"Fe": 74, "P": 16, "Ti": 10}, "structure": {"method": "A learned potential's quench, relaxed in r²SCAN by VASP.", "cubic_cell_side_angstrom": 10.726, "positions_angstrom": {"Fe": [[4.75, 4.13, 5.4], [0.08, 7.09, 8.14], [10.67, 7.07, 10.52], [5.75, 2.01, 6.19], [9.94, 3.09, 0.66], [9.83, 9.22, 0.41], [6.2, 9.25, 9.38], [6.38, 4.5, 3.48], [1.91, 6.86, 4.41], [8.5, 7.21, 6.73], [10.34, 4.39, 9.03], [0.65, 0.97, 0.92], [9.67, 0.33, 4.8], [3.75, 10.32, 9.15], [6.63, 5.5, 5.88], [2.93, 10.22, 6.7], [3.17, 1.07, 0.35], [1.73, 0.94, 8.68], [6.83, 5.25, 9.96], [0.17, 5.07, 4.34], [8.15, 9.89, 2.58], [1.29, 3.1, 7.64], [10.04, 4.62, 6.49], [8.01, 9.05, 4.97], [4.28, 6.17, 4.07], [3.24, 4.0, 0.59], [3.67, 7.9, 2.12], [2.33, 5.48, 2.48], [8.13, 0.28, 8.87], [1.18, 1.18, 5.97], [0.92, 1.24, 3.54], [3.17, 0.69, 4.49], [4.64, 8.72, 7.47], [7.31, 3.56, 1.01], [9.09, 5.28, 0.41], [5.09, 2.69, 1.63], [1.5, 2.84, 10.31], [6.4, 6.87, 8.18], [9.04, 7.66, 2.12], [6.3, 7.15, 3.32], [2.62, 6.6, 0.25], [1.15, 7.88, 2.23], [3.51, 1.81, 6.73], [7.6, 7.37, 0.05], [5.02, 2.18, 4.0], [3.69, 2.54, 9.11], [6.02, 7.77, 5.62], [10.59, 10.03, 2.49], [8.69, 8.51, 8.93], [5.63, 3.9, 7.82], [7.1, 0.65, 4.23], [10.19, 8.31, 4.21], [4.42, 5.47, 9.35], [10.41, 10.3, 9.19], [5.32, 10.47, 5.6], [8.84, 0.93, 0.51], [1.82, 8.09, 6.42], [9.26, 1.66, 2.78], [2.41, 10.24, 2.38], [0.66, 3.41, 2.47], [6.03, 8.71, 1.4], [5.65, 0.45, 7.98], [7.82, 0.4, 6.42], [0.89, 4.97, 0.5], [1.55, 5.5, 6.73], [2.67, 7.46, 8.7], [8.23, 2.9, 9.63], [4.82, 0.2, 2.58], [4.6, 7.76, 10.21], [1.3, 9.77, 4.62], [2.02, 5.05, 9.1], [8.92, 4.08, 2.88], [7.98, 4.5, 7.7], [2.82, 2.15, 2.42]], "P": [[6.07, 9.34, 3.66], [10.62, 5.9, 2.3], [7.08, 9.12, 7.23], [10.34, 2.83, 4.72], [7.36, 2.23, 7.68], [10.62, 6.85, 5.85], [4.03, 4.09, 3.09], [7.67, 9.75, 0.23], [1.5, 9.35, 8.27], [4.18, 9.76, 0.63], [3.33, 4.06, 7.25], [10.36, 1.82, 9.53], [5.42, 3.52, 10.31], [7.44, 5.81, 1.88], [8.77, 6.21, 8.96], [7.03, 2.26, 2.76]], "Ti": [[10.12, 9.47, 6.77], [3.71, 8.69, 4.61], [9.77, 2.01, 7.17], [2.21, 3.49, 4.84], [8.51, 6.23, 4.34], [5.06, 5.66, 1.28], [1.79, 9.21, 0.03], [5.93, 0.91, 10.69], [4.05, 6.33, 6.71], [7.81, 3.08, 5.16]]}}, "density": {"method": "The volume that VASP's r²SCAN gave after the learned potential's quench.", "known_error": "Against 31 measured amorphous metals it was 3% high on average, and its root-mean-square error in a change was 9%.", "g_per_cm3": 6.87}}